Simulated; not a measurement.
{"formula": "ZrTiSi", "space_group": "I4/mmm", "property": "magnetic ground state among collinear orders", "method": {"name": "r²SCAN", "program": "dft", "known_error": "On metals with no moment on V to Ni or in an f shell in our tests, it told rightly whether a magnet has a net moment or is an antiferromagnet in 4 of 7, gave moments to 7 of 18 that have no magnetic order, and made weak magnets' moments several times too large. Its competing phases and elements may have used any of our builds. Put on one zero, their energies agreed within 0.13 meV per atom in nine of ten, but about one magnetic run in fifty ended in another state."}, "notes": ["The moments are spins alone, and a site's is that within a sphere whose radius is about 0.4 of its atom's shortest bond.", "r²SCAN can give a metal moments that are too large, or that the real one lacks, and can choose the wrong order."], "caution": "Some of these results are doubtful; see the notes after them.", "values": {"magnetic_order": "antiferromagnetic", "kind_of_order_is_decided_in_this_method": true, "net_moment_μB_per_formula_unit": 0.0, "site_moments_μB": {"Ti": [0.67, -0.67]}, "list_of_orders": [{"order": "the ground state's order (spins opposed in none of the Ti–Ti pairs at 2.69 Å and all at 7.35 Å)", "energy_meV_per_magnetic_atom": -10.7}, {"order": "spins opposed in none of the Ti–Ti pairs at 2.69 Å and half at 7.35 Å", "energy_meV_per_magnetic_atom": -5.2}, {"order": "parallel spins", "energy_meV_per_magnetic_atom": 0}, {"order": "spins opposed in half of the Ti–Ti pairs at 2.69 Å and half at 7.35 Å", "energy_meV_per_magnetic_atom": 15.8}]}, "structure": {"cell": {"a": 3.803, "c": 14.694}, "sites": [["Zr", "4e", 0, 0, 0.1783], ["Ti", "4c", 0, 0.5, 0], ["Si", "4e", 0, 0, 0.3697]], "relaxed_in": "r²SCAN", "starting_structure": "a calculated one from the Alexandria database"}, "ground_state": {"method": "r²SCAN", "program": "dft", "energy_above_hull_meV_per_atom": 14}, "notes_on_the_results": {"notes": ["By their coarse meshes of k-points, the list's energies can be several meV off.", "The crystal lies 14 meV per atom above another structure of this formula, one from OQMD in space group P-62m.", "Spins are parallel out to 6.01 Å, and opposed in all of the Ti–Ti pairs at 7.35 Å and in none at 7.61 Å. The spins form alternating (001) layers, 7.3 Å apart.", "This is the lowest state found from ten collinear starts. The list's distances and energies, per Ti, are from rougher runs with fewer k-points, on the structure relaxed from parallel spins. With the two compared states relaxed and with the full k-points, this state lies 10.2 meV per Ti below parallel spins. The list leaves out further states, from +22 up."]}}